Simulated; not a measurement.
{"material": "amorphous B₅₈Si₃₆C₆ at 2.074 g/cm³", "nominal_atomic_percent": {"B": 58.0, "C": 6.0, "Si": 36.0}, "how_its_cells_were_made": "Learned potentials (NEPs) cooled 6 melts of about 100 atoms (starting temperature 2200 to 2500 K) at 5.2 to 22 K/ps, at the stated density. Of several coolings of each, the amorphous one of lowest energy was annealed by the learned potential PET-MAD. The amorphous ones were 6 from NEP89. VASP, in r²SCAN+rVV10 without spin, then relaxed each glass's atoms at 0 K. Springs hindered gas molecules from forming while it was hot. The density is an input. So fast a quench leaves far more dangling bonds than a real film has, and the composition may really crystallise or unmix.", "cell": "Number 1 of 6. One cell's values scatter about the glass's.", "atoms_in_the_cell": {"B": 58, "C": 6, "Si": 36}, "structure": {"method": "A learned potential's quench, last relaxed in r²SCAN+rVV10 by our DFT code.", "cubic_cell_side_angstrom": 11.104, "positions_angstrom": {"B": [[6.38, 3.3, 0.17], [9.64, 3.09, 5.3], [9.97, 5.77, 8.98], [3.97, 10.68, 8.77], [9.2, 0.1, 6.16], [4.21, 0.71, 5.78], [7.76, 6.49, 10.71], [3.95, 10.59, 6.93], [7.53, 11.09, 6.32], [9.26, 7.98, 5.8], [8.49, 8.02, 9.94], [2.26, 4.27, 0.07], [0.6, 7.68, 1.76], [5.26, 9.83, 7.9], [3.77, 4.23, 0.78], [0.19, 8.08, 3.51], [8.36, 6.46, 9.06], [2.76, 9.85, 7.88], [10.23, 1.41, 5.74], [0.26, 2.43, 10.1], [10.59, 6.73, 6.07], [4.02, 5.54, 2.24], [0.06, 6.82, 9.81], [0.73, 0.96, 4.93], [10.34, 8.13, 7.23], [8.83, 5.08, 10.12], [0.74, 4.02, 10.58], [5.42, 9.56, 4.12], [5.07, 11.01, 4.56], [5.97, 7.45, 2.7], [1.15, 10.55, 8.13], [7.45, 5.94, 7.77], [9.99, 7.2, 4.39], [9.16, 4.47, 2.52], [5.49, 5.27, 3.08], [10.71, 7.05, 0.49], [8.91, 7.62, 0.53], [8.64, 6.34, 3.56], [10.22, 8.23, 10.4], [9.01, 4.81, 4.16], [4.11, 8.87, 7.06], [10.66, 5.28, 10.52], [9.83, 7.53, 8.81], [6.74, 10.54, 4.74], [6.83, 10.23, 7.6], [9.82, 9.04, 4.42], [0.61, 6.82, 4.71], [9.99, 9.64, 6.12], [1.69, 8.22, 4.62], [5.56, 4.36, 7.56], [2.33, 4.45, 9.29], [7.57, 5.56, 4.79], [10.8, 2.27, 4.41], [4.04, 9.0, 8.84], [10.4, 3.79, 3.78], [9.31, 0.15, 9.45], [5.42, 2.02, 9.18], [0.3, 9.51, 7.1]], "C": [[5.42, 6.26, 1.92], [5.1, 8.11, 3.85], [7.09, 4.33, 7.74], [6.17, 4.86, 4.38], [5.14, 4.27, 10.96], [6.7, 2.28, 10.11]], "Si": [[3.79, 7.55, 10.23], [8.27, 9.99, 3.4], [1.01, 5.02, 3.84], [6.17, 3.1, 3.66], [1.52, 0.79, 9.82], [5.08, 7.55, 5.76], [9.72, 1.98, 8.87], [1.97, 6.47, 9.04], [0.57, 9.96, 4.89], [2.08, 5.7, 1.77], [7.83, 9.85, 9.28], [7.39, 7.11, 6.14], [7.93, 3.49, 9.23], [5.51, 0.81, 7.55], [4.03, 3.55, 2.76], [2.47, 8.1, 1.16], [6.21, 1.37, 5.26], [7.69, 3.08, 1.9], [7.55, 0.61, 10.64], [10.41, 5.0, 7.16], [5.71, 6.11, 0.06], [8.55, 0.81, 1.72], [4.81, 5.1, 5.75], [7.91, 7.93, 2.32], [10.88, 10.07, 9.77], [10.31, 0.97, 0.01], [2.55, 1.76, 5.4], [4.34, 3.87, 9.22], [2.88, 3.97, 4.8], [3.29, 8.06, 3.34], [0.9, 3.43, 8.19], [8.33, 4.27, 6.22], [0.74, 1.23, 7.07], [9.33, 5.6, 0.93], [3.83, 0.98, 10.16], [1.3, 7.53, 6.69]]}}, "density": {"method": "It's an input.", "g_per_cm3": 2.07}, "pressure": {"method": "The static pressure at that density, in r²SCAN+rVV10 by our DFT code.", "known_error": "It was within 1.5 GPa of VASP's in 19 films. It depends on the quench, and isn't a prediction of a deposited film's stress.", "gpa": -5.8}, "thermal_conductivity": {"method": "Calculated by the harmonic theory of Allen and Feldman, in r²SCAN+rVV10 without spin, by our plane-wave PAW DFT code. That relaxed the cell's atoms again at its volume, to 0.003 eV/Å, and found its force constants by perturbation theory, at 500 eV and the k-point (¼, ¼, ¼). They were interpolated to 4×4×4 wavevectors, with the long-ranged forces of the Born charges. A mode's diffusivity sums its couplings to the others by the heat flux, and we gave that sum's delta function a Gaussian's standard deviation of 1.5 meV, which is four spacings of the lower half of the modes. The modes have Bose–Einstein statistics, and the structure is frozen at every temperature. Anharmonicity, the long free paths of sound waves, any electrons' heat and a film's interfaces are left out.", "known_error": "It failed its check, and can read far too low. For 17 films of silicon nitride, silicon and carbon at room temperature, it gave a median 0.7 of the measured value, and 0.4 to 1.0 for eight in ten. It told them apart no better than one constant does. Hydrogenated silicon came out at a third of the measured value, and a bulk diamond-like carbon at under a tenth. Three carbon films read 0.8 to 1.5 at room temperature, and 0.4 to 0.9 at 100 K.", "cautions": ["Some of these results are doubtful; see the notes after them."], "at_300_k_w_per_m_k": 0.751, "along_x_y_and_z_at_300_k_w_per_m_k": [0.793, 0.747, 0.714], "by_temperature_w_per_m_k": {"100 K": 0.36, "150 K": 0.522, "200 K": 0.63, "250 K": 0.703, "300 K": 0.751, "400 K": 0.81, "500 K": 0.841, "600 K": 0.86}, "notes_on_the_results": {"cautions": ["In this cell, halving or doubling the Gaussian changes the value at 100 K by 15%."]}}, "dielectric_response": {"method": "Perturbation theory in r²SCAN+rVV10 by our DFT code, on a shifted 2×2×2 mesh, with the ions' part from the harmonic modes at Γ. One soft mode can dominate that part in a cell.", "known_error": "These weren't checked against measurements, and defect levels in a quenched cell's gap can inflate them. In 16 cells the electronic constant was a median 7% above that of a method in VASP, and the static one 11%.", "electronic_dielectric_constant": 17.4, "static_dielectric_constant": 22.1, "mean_born_charges_e": {"B": -0.29, "C": -2.71, "Si": 0.92}}, "notes_on_the_results": {"remarks": ["The cells that count have small voids, as 2% of their volume lies over 2.5 Å from any atom."]}, "run_times": ["r²SCAN+rVV10 relaxation, perturbation theory with a field and Allen–Feldman sums in our DFT code (100 atoms): 565 s on 16 vCPUs (AMD EPYC)."]}